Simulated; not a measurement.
{"formula": "Na5ReO6", "space_group": "C2/m", "property": "electric field gradients and quadrupole couplings", "method": {"name": "r²SCAN", "program": "dft", "known_error": "In our tests on 74 crystals, 83 quadrupole couplings of various elements lay typically 10% from the measured ones, and within 25% four times in five, though small ones can be far off."}, "notes": ["The gradients are for atoms at rest. Vzz is the tensor's principal value of largest size. A coupling is the size of eQVzz/h, for the isotope's tabulated quadrupole moment Q (Stone, IAEA, INDC(NDS)-0833, 2021). A site's number counts its element's sites in the structure's order. The gradients are calculated with harder PAW data than usual, which can change the gradients at elements other than Re by about a tenth.", "Spin–orbit coupling is left out, which can move the gradients at and beside Re. In our tests it moved some heavy elements' by next to nothing, and Bi's in Bi₂Se₃ by over half.", "The remaining notes are on the crystal's structure and ground state.", "The gap in r²SCAN is typically 20 to 30% too narrow, by our tests."], "structure": {"cell": {"a": 5.639, "b": 9.668, "c": 5.564, "beta": 110.62}, "sites": [["Na", "2a", 0, 0, 0], ["Na", "4g", 0, 0.3271, 0], ["Na", "4h", 0, 0.1662, 0.5], ["Re", "2d", 0, 0.5, 0.5], ["O", "4i", 0.2968, 0, 0.7045], ["O", "8j", 0.2088, 0.3613, 0.7136]], "relaxed_in": "r²SCAN", "starting_structure": "a calculated one from the Materials Project"}, "values": {"sites": {"Na1": {"Vzz_1e21_V_per_m2": 2.24, "asymmetry": 0.76, "isotope": "23Na", "quadrupole_coupling_size_MHz": 5.64, "highest_NQR_line_MHz": 3.08}, "Na2": {"Vzz_1e21_V_per_m2": -1.1, "asymmetry": 0.28, "isotope": "23Na", "quadrupole_coupling_size_MHz": 2.76, "highest_NQR_line_MHz": 1.4}, "Na3": {"Vzz_1e21_V_per_m2": 0.93, "asymmetry": 0.22, "isotope": "23Na", "quadrupole_coupling_size_MHz": 2.33, "highest_NQR_line_MHz": 1.17}, "Re": {"Vzz_1e21_V_per_m2": -8.14, "asymmetry": 0.25, "Vzz_axis": "towards a neighbouring O", "isotope": "187Re", "quadrupole_coupling_size_MHz": 382, "highest_NQR_line_MHz": 113}, "O1": {"Vzz_1e21_V_per_m2": 1.88, "asymmetry": 0.25, "isotope": "17O", "quadrupole_coupling_size_MHz": 1.16, "highest_NQR_line_MHz": 0.344}, "O2": {"Vzz_1e21_V_per_m2": 3.05, "asymmetry": 0.26, "isotope": "17O", "quadrupole_coupling_size_MHz": 1.89, "highest_NQR_line_MHz": 0.558}}}, "ground_state": {"method": "r²SCAN", "program": "dft", "energy_above_hull_meV_per_atom": 0, "magnetic_order": "none"}, "notes_on_the_results": {"notes": ["By Löwdin's projections, Re's d orbitals hold 4.52 electrons, and dxy + dx²−y² − (dxz + dyz)/2 − dz² is −0.01, with z along the axis of Vzz. These counts move charge from anions to cations, so they compare only between sites with like neighbours, and to about 0.03 electron. A positive imbalance makes Vzz more positive, but uneven p orbitals, which aren't counted, often outweigh it."]}, "run_times": {"this_property": ["r²SCAN single point with electric field gradients (12 atoms, 288 k-points, 800 eV cutoff): 32 s on 4 vCPUs (AMD EPYC).", "r²SCAN single point (12 atoms, 288 k-points): 18 s on 4 vCPUs (AMD EPYC).", "Together these used 3.3 vCPU-minutes."]}}